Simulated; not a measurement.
{"formula": "Nb3Co3Ir2", "space_group": "Pmmm", "property": "orbital make-up of the electronic states", "method": {"name": "r²SCAN, with Löwdin's projections of the states", "program": "our DFT code", "known_error": "In our tests on 61 crystals, our DFT code and VASP agreed within 0.05 eV on a centre and 1 point on a share nine times in ten, but another choice of orbitals often changes a share by 10 to 60% of itself, and typically moves a centre by 0.1 eV, or by 0.3 for an early metal's d and 0.7 for a metal's p."}, "notes": ["Our DFT code projects the states on free atoms' orbitals, made orthogonal by Löwdin's method, and our own script averages over energy, so counts and shares are approximate.", "A shell's centre is the mean energy of the middle 80% of its filled states, over all its element's atoms, and its marks are the means around their 10% and 90% points. Its count includes its share of the bonds, so a formally empty shell has one too.", "Energies are from the Fermi level, and states are counted down to −12 eV, or −17 for Nb 4d. A shell may have gaps between its marks, so its centre is a mean and needn't be a level. Weight in a distant band can pull a mark far out, and the centre too.", "Densities of states are of both spins, and are converged to about 5%, except beside narrow peaks and in dips. Those at the Fermi level are averaged over about 0.1 eV, so beside a steep edge they take in its tail.", "The rest of the states lies in shells that aren't named, such as most elements' outer s, or in no orbital, as between the atoms. Most metals' empty p shells aren't projected on, so their neighbours' counts and shares take in part of that weight.", "These states are calculated without spin–orbit coupling, which would split Ir 5d.", "The remaining notes are on the crystal's structure and ground state.", "r²SCAN puts the magnetic metals Cr, Fe and Co too low in energy beside many of their compounds, so one that has been made can seem unstable, most of all where that element is among its competing phases.", "r²SCAN can give a metal moments that are too large, or that the real one lacks, and can choose the wrong order."], "caution": "The crystal's structure or ground state is in some doubt; see the notes after the results.", "values": {"filled_shells": {"Nb 4d": {"electrons_per_atom": 4.3, "centre_eV": -3.03, "lower_mark_eV": -5.5, "upper_mark_eV": -0.7}, "Co 3d": {"electrons_per_atom": 7.8, "centre_eV": -2.19, "lower_mark_eV": -4.3, "upper_mark_eV": -0.8}, "Ir 5d": {"electrons_per_atom": 7.9, "centre_eV": -3.62, "lower_mark_eV": -5.3, "upper_mark_eV": -1.3}}, "states_at_the_fermi_level_per_eV_per_atom": 0.67, "mean_states_per_eV_per_atom_in_ranges_from_the_fermi_level": {"−1.5 to 0 eV": 1.1, "−0.3 to 0 eV": 0.63, "0 to 0.3 eV": 0.71, "0 to 1.5 eV": 0.86}, "shares_at_the_fermi_level_percent": {"Co 3d": 38, "Nb 4d": 37, "Ir 5d": 16, "the rest": 9}, "states_at_the_fermi_level_per_eV_per_atom_of_its_element": {"Nb 4d": 0.66, "Co 3d": 0.69, "Ir 5d": 0.42}}, "structure": {"cell": {"a": 3.739, "b": 3.839, "c": 7.891}, "sites": [["Nb", "1a", 0, 0, 0], ["Nb", "2r", 0, 0.5, 0.2747], ["Co", "1c", 0, 0, 0.5], ["Co", "1f", 0.5, 0.5, 0], ["Co", "1h", 0.5, 0.5, 0.5], ["Ir", "2s", 0.5, 0, 0.267]], "relaxed_in": "r²SCAN", "starting_structure": "a calculated one from the Alexandria database"}, "ground_state": {"method": "r²SCAN", "program": "our DFT code", "energy_above_hull_meV_per_atom": 81, "magnetic_order": "antiferromagnetic"}, "notes_on_the_results": {"notes": ["Within 1.5 eV of the Fermi level the density of states, per eV and atom and averaged over about 0.1 eV, is highest (1.72) at the lower end of that range. Within 1.5 eV of the Fermi level it is lowest (0.63) at −0.10 eV.", "The remaining notes are on the crystal's structure and ground state.", "In its magnetic order, a distortion strains the crystal by up to 0.3%, which is averaged out in the structure that is given."]}, "run_times": {"this_property": ["Our DFT code, r²SCAN single point with density of states (16 atoms, 245 k-points, 1,296-point k-mesh for the density of states, spin-polarised): 2.1 min on 16 vCPUs (AMD EPYC)."]}}